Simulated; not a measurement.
{"material": "Y₂C on ZnO(10-10)", "family": "contacts to zinc oxide and gallium oxide", "design": {"semiconductor": "ZnO", "face": "(10-10)", "contact": "Y2C"}, "name": "Y₂C on ZnO(10-10)", "semiconductor": "ZnO", "semiconductor_face": "(10-10)", "contact": "Y2C", "contact_structure": "relaxed from COD 1531888", "contact_space_group": "R-3m", "spin": "none, so any magnetic order is left out", "terminating_element": null, "segregated_element": null, "method": "Periodic cells of alternating semiconductor and contact, each with two interfaces and its own orientation of the contact, which takes the strain. The learned potential PET-MAD chose each cell's endings and arrangement. Our DFT code then relaxed all but the semiconductor's middle in r²SCAN (PAW, 480 eV). A barrier joins r²SCAN's Fermi level to the bulk's HSE06 band edges through the electrostatic potential in that middle, with spin–orbit coupling in the valence edge. It and the interface energy are means of the cell's two interfaces. The interface energy is against the bulk semiconductor and the strained contact, whose strain energy is the learned potential's, at the chemical potentials given, which are in the middle of any range that is left free, and against the pure element for any added atoms. That with no reservoir has each cell at the potentials that favour it least, of those that the two crystals allow. A relaxation has settled once its forces are under 0.12 eV/Å and the next step promises under 0.03 eV, or once they are under 0.35 eV/Å and two steps have gained under 0.03 eV.", "check_against_measurements": {"summary": "This method failed its comparison with measurements on such contacts. Against published electron barriers of 28 contacts on ZnO and β-Ga₂O₃, it was 0.57 eV off (root mean square), and 0.28 eV too low on average. The difference between two contacts was 0.75 eV off, which is worse than the 0.25 eV of predicting none, as it makes barriers vary with the metal far more than measured ones do. Compounds and interface energies are unchecked. That comparison came before the search was made to favour stoichiometric faces, and a rerun of most of its cases was still worse than predicting none. The calculated gaps of ZnO and β-Ga₂O₃ are only 2.50 and 4.19 eV, against a measured 3.35 (as quoted in Allen's thesis, University of Canterbury, 2008) and 4.88 (as quoted by Mock et al., Physical Review B 96, 245205, 2017), so hole barriers are probably too low. So these values are this method's, and aren't known to be a real contact's.", "properties": {}}, "notes": ["every interface is clean and at 0 K; the search lets the outer 3 to 4 Å of each crystal mix, which for a reactive metal can take up most or all of the contact, as that may be only 11 Å thick", "the search is short and can miss the lowest arrangement, and the barriers have no image lowering or band bending", "the k-mesh is shifted to leave out the zone's centre, so states at a band's very edge aren't sampled; a negative barrier means that the Fermi level lies in the band, and its size is rough", "VASP supplied the band edges' small steps from the k-mesh to the true extrema, and the spin–orbit shift", "in choosing the cells, any more or less O than a stoichiometric face has was priced at whichever end of the semiconductor's range of chemical potentials favours it least"], "caution": "Some of these results are doubtful; see the notes after them.", "electron_barrier_eV": -0.24, "hole_barrier_eV": 2.74, "hse06_band_gap_eV": 2.5, "interface_energy_J_per_m2": -7.78, "interface_energy_with_no_reservoir_J_per_m2": -5.26, "values_are": "means over the cells", "cells_without_a_result": 0, "barrier_standard_error_eV": 0.27, "barrier_standard_error_is": "from the 0.27 eV by which such a contact's cells usually scatter", "chemical_potentials_against_the_elements_eV": {"Zn": -1.64, "O": -1.64, "Y": -0.35, "C": -0.71}, "cells": [{"contact_face": "(0001)", "contact_strains_percent": [3.4, -3.7], "area_angstrom2": 33.8, "formula": "C6O31Y19Zn26", "electron_barrier_eV": -0.24, "hole_barrier_eV": 2.74, "interface_energy_J_per_m2": -7.78, "rough_electron_barriers_at_the_semiconductors_upper_and_lower_faces_from_the_field_in_its_middle_eV": [-0.29, -0.19], "depth_of_the_deepest_atom_whose_bonding_differs_from_the_bulks_angstrom": 5.6, "k_mesh": [6, 6, 1], "largest_force_eV_per_angstrom": 0.079, "relaxation_settled": true, "thickest_mixed_layer_angstrom": 4.0, "contact_atoms": 25, "contact_atoms_over_3.6_angstrom_from_the_semiconductors": 9, "structure_from_the_learned_potential": {"lattice_angstrom": [[3.239, 5.226, 0.0], [-3.239, 5.226, 0.0], [0.097, 4.125, 36.402]], "species": ["O", "O", "O", "Y", "Y", "Y", "O", "O", "Zn", "Zn", "Y", "Zn", "Zn", "O", "O", "Zn", "Zn", "O", "O", "Zn", "Zn", "O", "Zn", "O", "Zn", "O", "Zn", "O", "Zn", "O", "Zn", "O", "Zn", "O", "Zn", "O", "Zn", "O", "Zn", "O", "Zn", "O", "Zn", "O", "Zn", "O", "Zn", "O", "Zn", "O", "Zn", "O", "Zn", "Zn", "Zn", "O", "O", "Y", "O", "Y", "Y", "O", "O", "O", "Y", "Y", "Y", "C", "C", "C", "Y", "Y", "Y", "Y", "Y", "Y", "C", "C", "C", "Y", "Y", "Y"], "cartesian_positions_angstrom": [[-1.91, 4.41, -13.306], [1.434, 5.898, -13.296], [-1.785, 7.7, -13.277], [-0.752, 2.532, -12.487], [-0.66, 6.008, -12.17], [2.469, 4.186, -12.128], [0.556, 7.848, -11.23], [0.14, 4.17, -11.196], [0.356, 0.856, -10.126], [1.326, 5.584, -9.531], [-1.334, 3.53, -9.418], [-0.851, 6.935, -9.141], [-3.211, 5.324, -7.692], [0.072, 8.334, -7.782], [-0.125, 3.321, -7.522], [0.061, 5.303, -7.365], [1.568, 2.676, -6.631], [-1.62, 5.904, -6.531], [1.729, 5.812, -6.479], [1.575, 7.786, -6.48], [1.63, 5.195, -4.608], [1.62, 3.221, -4.74], [-1.628, 5.256, -4.664], [-1.629, 3.265, -4.68], [0.0, 2.62, -3.74], [0.0, 0.64, -3.74], [0.0, 7.846, -3.74], [0.0, 5.866, -3.74], [0.0, 0.008, -1.87], [0.0, 8.479, -1.87], [0.0, 5.233, -1.87], [0.0, 3.253, -1.87], [1.619, 2.62, -0.935], [-1.619, 5.866, -0.935], [-1.619, 2.62, -0.935], [1.619, 5.866, -0.935], [-1.619, 5.233, 0.935], [-1.619, 3.253, 0.935], [1.619, 5.233, 0.935], [1.619, 3.253, 0.935], [0.0, 7.846, 1.87], [0.0, 5.866, 1.87], [0.0, 2.62, 1.87], [0.0, 0.64, 1.87], [0.0, 5.233, 3.74], [0.0, 3.253, 3.74], [0.0, 0.008, 3.74], [0.0, 8.479, 3.74], [-1.67, 2.66, 4.808], [1.609, 5.894, 4.715], [1.65, 2.608, 4.675], [-1.614, 5.877, 4.663], [-1.923, 4.93, 6.396], [2.009, 4.984, 6.434], [0.071, 3.399, 6.45], [-1.208, 6.227, 7.775], [1.459, 6.522, 8.319], [-0.07, 8.05, 8.304], [0.987, 2.984, 9.532], [0.226, 0.993, 9.025], [0.083, 4.912, 9.094], [-1.968, 4.137, 9.635], [-0.606, 6.429, 10.713], [2.338, 5.14, 10.762], [-2.002, 4.942, 11.866], [1.581, 3.145, 11.791], [1.254, 6.572, 11.975], [0.363, 1.45, 13.35], [0.369, 4.921, 13.429], [0.312, 8.421, 13.359], [-0.753, 3.174, 14.566], [-0.795, 6.656, 14.648], [2.477, 4.919, 14.654], [0.366, 1.404, 18.206], [0.357, 4.892, 18.202], [0.357, 8.366, 18.203], [-0.702, 3.145, 19.598], [-0.686, 6.627, 19.651], [2.539, 4.89, 19.602], [-1.805, 4.862, 20.863], [1.422, 3.172, 20.87], [1.461, 6.625, 20.87]]}, "structure_relaxed_in_r2scan": {"lattice_angstrom": [[3.239, 5.226, 0.0], [-3.239, 5.226, 0.0], [0.148, 4.2, 36.302]], "species": ["O", "O", "O", "Y", "Y", "Y", "O", "O", "Zn", "Zn", "Y", "Zn", "Zn", "O", "O", "Zn", "Zn", "O", "O", "Zn", "Zn", "O", "Zn", "O", "Zn", "O", "Zn", "O", "Zn", "O", "Zn", "O", "Zn", "O", "Zn", "O", "Zn", "O", "Zn", "O", "Zn", "O", "Zn", "O", "Zn", "O", "Zn", "O", "Zn", "O", "Zn", "O", "Zn", "Zn", "Zn", "O", "O", "Y", "O", "Y", "Y", "O", "O", "O", "Y", "Y", "Y", "C", "C", "C", "Y", "Y", "Y", "Y", "Y", "Y", "C", "C", "C", "Y", "Y", "Y"], "cartesian_positions_angstrom": [[-1.857, 4.304, -13.348], [1.425, 5.871, -13.322], [-1.806, 7.654, -13.309], [-0.772, 2.472, -12.43], [-0.664, 5.948, -12.19], [2.422, 4.118, -12.082], [0.502, 7.786, -11.232], [0.167, 4.145, -11.202], [0.366, 0.843, -10.123], [1.36, 5.624, -9.534], [-1.286, 3.506, -9.365], [-0.878, 7.012, -9.171], [-3.206, 5.376, -7.697], [0.096, 8.388, -7.74], [-0.136, 3.383, -7.451], [0.072, 5.372, -7.421], [1.575, 2.715, -6.655], [-1.615, 5.944, -6.541], [1.725, 5.842, -6.468], [1.569, 7.81, -6.46], [1.629, 5.195, -4.624], [1.622, 3.224, -4.733], [-1.626, 5.274, -4.698], [-1.63, 3.283, -4.653], [0.0, 2.62, -3.74], [0.0, 0.64, -3.74], [0.0, 7.846, -3.74], [0.0, 5.866, -3.74], [0.0, 0.008, -1.87], [0.0, 8.479, -1.87], [0.0, 5.233, -1.87], [0.0, 3.253, -1.87], [1.619, 2.62, -0.935], [-1.619, 5.866, -0.935], [-1.619, 2.62, -0.935], [1.619, 5.866, -0.935], [-1.619, 5.233, 0.935], [-1.619, 3.253, 0.935], [1.619, 5.233, 0.935], [1.619, 3.253, 0.935], [0.0, 7.846, 1.87], [0.0, 5.866, 1.87], [0.0, 2.62, 1.87], [0.0, 0.64, 1.87], [0.0, 5.233, 3.74], [0.0, 3.253, 3.74], [0.0, 0.008, 3.74], [0.0, 8.479, 3.74], [-1.657, 2.647, 4.731], [1.618, 5.895, 4.706], [1.684, 2.6, 4.764], [-1.609, 5.861, 4.663], [-1.871, 4.968, 6.432], [2.094, 4.887, 6.356], [0.096, 3.389, 6.445], [-1.261, 6.254, 7.836], [1.369, 6.618, 8.642], [-0.145, 8.079, 8.454], [0.953, 3.023, 9.597], [0.171, 1.019, 9.1], [0.01, 4.936, 9.127], [-2.016, 4.187, 9.713], [-0.693, 6.465, 10.815], [2.33, 5.134, 10.898], [-2.043, 4.959, 11.94], [1.523, 3.164, 11.858], [1.197, 6.59, 12.026], [0.296, 1.483, 13.414], [0.292, 4.925, 13.457], [0.273, 8.43, 13.436], [-0.804, 3.194, 14.614], [-0.845, 6.671, 14.696], [2.414, 4.94, 14.693], [0.37, 1.414, 18.076], [0.359, 4.903, 18.065], [0.366, 8.371, 18.076], [-0.663, 3.154, 19.508], [-0.647, 6.631, 19.553], [2.587, 4.896, 19.52], [-1.759, 4.877, 20.75], [1.464, 3.173, 20.753], [1.494, 6.634, 20.758]]}}], "notes_on_the_results": {"notes": ["in cell 1 one or more of the contact's atoms have at least four O neighbours, as in their oxide, which the mixed layer's thickness can miss; the barrier is that of this reacted interface", "in cell 1 the two interfaces together hold much more O than the semiconductor's formula gives, as the search could add and remove atoms; a real contact with less O to draw on could have another barrier", "at electron barriers under 0.37 eV the Fermi level is inside r²SCAN's own conduction band, whose electrons may hold the barrier up", "in its cell the two crystals have mixed, so the interface isn't abrupt: the barrier there is that of the mixed layer found, and not of the contact's own crystal and face, and the interface energy includes the heat of that reaction, as far as this thin cell and short search let it go", "the search could add or remove atoms at the chemical potentials given, as if from a reservoir, and the interface energy includes what that gained; had the two crystals been their only source, with pure elements left over, the same cells would give −5.26 J/m², or less if those elements reacted in turn"]}, "run_times": ["structure search with the learned potential PET-MAD, 2 runs (82 to 178 atoms): 517 to 529 s each on 16 vCPUs (AMD EPYC, Intel Xeon).", "r²SCAN relaxation in our DFT code (82 atoms): 47 s on 16 vCPUs (AMD EPYC).", "r²SCAN single point in our DFT code (82 atoms): 236 s on 16 vCPUs (AMD EPYC)."]}